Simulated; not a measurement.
{"formula": "Pr2Tl", "space_group": "Pmmn", "property": "shifts of the vibrations at Γ with pressure", "method": {"name": "harmonic modes at Γ, from force constants by displacements in r²SCAN, in cells with 2% less and more volume, with the shape and atoms relaxed, in the same magnetic order", "program": "Our DFT code, with our own scripts for the modes and their slopes", "known_error": "In our only test on a metal, Sb, the slope was nearly twice the measured one, while in 14 insulators without moments, half of 62 measured slopes, all under 10 cm⁻¹ per GPa, were met within 0.4."}, "notes": ["A Grüneisen parameter is −d ln ν/d ln V, and a slope is that times the frequency over the bulk modulus, both at zero pressure and 0 K.", "Under 50 cm⁻¹ neither a Grüneisen parameter nor a slope counts as a value, since a small error in the forces can change them much.", "In our tests, two codes' Grüneisen parameters differed by up to 0.15 for lines above 170 cm⁻¹, and mostly by up to 0.4 for those from 90 to 150, and none under 90 was compared. For a line near 90 cm⁻¹ that pressure softens fast, they were −5.9 and −4.4.", "In our tests on 20 non-magnetic metals in r²SCAN, 1.5 times the k-points along each axis changed the highest line's Grüneisen parameter by 3% or less in 18, and by 10 and 14% in the other two.", "The k-points can move a metal's low modes far: in our tests a denser mesh raised one by half in one metal, and made a large imaginary one real in another.", "The vibrations are calculated without spin–orbit coupling, which can shift them with such heavy atoms.", "Our tests of these vibrations against measurement had no crystal with a partly filled 4f shell in the core.", "The remaining notes are on the crystal's structure and ground state.", "Pr is calculated as trivalent, with its 4f electrons held in the core, so their moment and levels are left out. Its PAW file is pslibrary's, regenerated with an added f projector that was set by agreement with VASP.", "The ground state's values with spin–orbit coupling are our DFT code's without it, plus the changes that VASP finds in r²SCAN, since our DFT code can't add it with our PAW files that hold 4f electrons in the core.", "r²SCAN can give a metal moments that are too large, or that the real one lacks, and can choose the wrong order."], "caution": "Some of these results are doubtful; see the notes after them.", "structure": {"origin_choice": 2, "cell": {"a": 5.666, "b": 6.994, "c": 9.656}, "sites": [["Pr", "2a", 0.25, 0.25, 0.0733], ["Pr", "2b", 0.25, 0.75, 0.4009], ["Pr", "4e", 0.25, 0.5176, 0.736], ["Tl", "2a", 0.25, 0.25, 0.4157], ["Tl", "2b", 0.25, 0.75, 0.0739]], "relaxed_in": "r²SCAN", "starting_structure": "a calculated one from the Materials Project"}, "values": {"highest_mode_slope_cm-1_per_GPa": 4.5, "highest_mode_gruneisen_parameter": 1.7, "least_gruneisen_parameter_of_modes_from_50_cm-1": 0.2, "modes": [{"frequency_cm-1": 23, "symmetry": "B3g", "allowed_in": "Raman", "gruneisen_parameter": null, "slope_cm-1_per_GPa": null, "kinetic_energy_and_motion": "Pr 97%"}, {"frequency_cm-1": 38, "symmetry": "B2g", "allowed_in": "Raman", "gruneisen_parameter": null, "slope_cm-1_per_GPa": null, "kinetic_energy_and_motion": "Pr 71%, Tl 29%"}, {"frequency_cm-1": 39, "symmetry": "B2u", "allowed_in": "infrared", "gruneisen_parameter": null, "slope_cm-1_per_GPa": null, "kinetic_energy_and_motion": "Tl 70%, Pr 30%"}, {"frequency_cm-1": 39, "symmetry": "B3u", "allowed_in": "infrared", "gruneisen_parameter": null, "slope_cm-1_per_GPa": null, "kinetic_energy_and_motion": "Tl 69%, Pr 31%"}, {"frequency_cm-1": 43, "symmetry": "Ag", "allowed_in": "Raman", "gruneisen_parameter": null, "slope_cm-1_per_GPa": null, "kinetic_energy_and_motion": "Pr 77%, Tl 23%"}, {"frequency_cm-1": 45, "symmetry": "B3g", "allowed_in": "Raman", "gruneisen_parameter": null, "slope_cm-1_per_GPa": null, "kinetic_energy_and_motion": "Tl 81%, Pr 19%"}, {"frequency_cm-1": 53, "symmetry": "B3g", "allowed_in": "Raman", "gruneisen_parameter": 0.5, "slope_cm-1_per_GPa": 0.5, "kinetic_energy_and_motion": "Tl 74%, Pr 26%"}, {"frequency_cm-1": 59, "symmetry": "B2g", "allowed_in": "Raman", "gruneisen_parameter": 1.4, "slope_cm-1_per_GPa": 1.8, "kinetic_energy_and_motion": "Tl 67%, Pr 33%"}, {"frequency_cm-1": 60, "symmetry": "Ag", "allowed_in": "Raman", "gruneisen_parameter": 1.3, "slope_cm-1_per_GPa": 1.7, "kinetic_energy_and_motion": "Tl 74%, Pr 26%"}, {"frequency_cm-1": 61, "symmetry": "B2u", "allowed_in": "infrared", "gruneisen_parameter": 2.9, "slope_cm-1_per_GPa": 3.8, "kinetic_energy_and_motion": "Tl 51%, Pr 49%"}, {"frequency_cm-1": 63, "symmetry": "B3g", "allowed_in": "Raman", "gruneisen_parameter": 0.2, "slope_cm-1_per_GPa": 0.3, "kinetic_energy_and_motion": "Pr 86%"}, {"frequency_cm-1": 64, "symmetry": "B2g", "allowed_in": "Raman", "gruneisen_parameter": 0.9, "slope_cm-1_per_GPa": 1.2, "kinetic_energy_and_motion": "Tl 59%, Pr 41%"}, {"frequency_cm-1": 66, "symmetry": "B1g", "allowed_in": "Raman", "gruneisen_parameter": 0.9, "slope_cm-1_per_GPa": 1.3, "kinetic_energy_and_motion": "Pr 100%"}, {"frequency_cm-1": 66, "symmetry": "B2u", "allowed_in": "infrared", "gruneisen_parameter": 2.5, "slope_cm-1_per_GPa": 3.5, "kinetic_energy_and_motion": "Pr 66%, Tl 34%"}, {"frequency_cm-1": 69, "symmetry": "B1u", "allowed_in": "infrared", "gruneisen_parameter": 1.6, "slope_cm-1_per_GPa": 2.4, "kinetic_energy_and_motion": "Tl 82%, Pr 18%"}, {"frequency_cm-1": 74, "symmetry": "Ag", "allowed_in": "Raman", "gruneisen_parameter": 1.7, "slope_cm-1_per_GPa": 2.6, "kinetic_energy_and_motion": "Tl 59%, Pr 41%"}, {"frequency_cm-1": 74, "symmetry": "Au", "allowed_in": "neither Raman nor infrared", "gruneisen_parameter": 1.2, "slope_cm-1_per_GPa": 1.9, "kinetic_energy_and_motion": "Pr 100%"}, {"frequency_cm-1": 78, "symmetry": "B2u", "allowed_in": "infrared", "gruneisen_parameter": 1.1, "slope_cm-1_per_GPa": 1.8, "kinetic_energy_and_motion": "Pr 99%"}, {"frequency_cm-1": 80, "symmetry": "B3u", "allowed_in": "infrared", "gruneisen_parameter": 1.8, "slope_cm-1_per_GPa": 3.1, "kinetic_energy_and_motion": "Pr 62%, Tl 38%"}, {"frequency_cm-1": 80, "symmetry": "B1u", "allowed_in": "infrared", "gruneisen_parameter": 1.7, "slope_cm-1_per_GPa": 2.9, "kinetic_energy_and_motion": "Pr 66%, Tl 34%"}, {"frequency_cm-1": 85, "symmetry": "B3g", "allowed_in": "Raman", "gruneisen_parameter": 2.7, "slope_cm-1_per_GPa": 4.8, "kinetic_energy_and_motion": "Pr 82%, Tl 18%"}, {"frequency_cm-1": 89, "symmetry": "B2u", "allowed_in": "infrared", "gruneisen_parameter": 0.8, "slope_cm-1_per_GPa": 1.6, "kinetic_energy_and_motion": "Pr 98%"}, {"frequency_cm-1": 92, "symmetry": "B3g", "allowed_in": "Raman", "gruneisen_parameter": 1.7, "slope_cm-1_per_GPa": 3.4, "kinetic_energy_and_motion": "Pr 90%"}, {"frequency_cm-1": 92, "symmetry": "Ag", "allowed_in": "Raman", "gruneisen_parameter": 0.8, "slope_cm-1_per_GPa": 1.6, "kinetic_energy_and_motion": "Pr 87%"}, {"frequency_cm-1": 100, "symmetry": "B1u", "allowed_in": "infrared", "gruneisen_parameter": 1.4, "slope_cm-1_per_GPa": 3.0, "kinetic_energy_and_motion": "Pr 84%, Tl 16%"}, {"frequency_cm-1": 104, "symmetry": "B3u", "allowed_in": "infrared", "gruneisen_parameter": 1.5, "slope_cm-1_per_GPa": 3.2, "kinetic_energy_and_motion": "Pr 76%, Tl 24%"}, {"frequency_cm-1": 107, "symmetry": "B2g", "allowed_in": "Raman", "gruneisen_parameter": 1.7, "slope_cm-1_per_GPa": 3.8, "kinetic_energy_and_motion": "Pr 77%, Tl 23%"}, {"frequency_cm-1": 109, "symmetry": "B1u", "allowed_in": "infrared", "gruneisen_parameter": 1.1, "slope_cm-1_per_GPa": 2.5, "kinetic_energy_and_motion": "Pr 94%"}, {"frequency_cm-1": 115, "symmetry": "Ag", "allowed_in": "Raman", "gruneisen_parameter": 1.4, "slope_cm-1_per_GPa": 3.4, "kinetic_energy_and_motion": "Pr 77%, Tl 23%"}, {"frequency_cm-1": 124, "symmetry": "B1u", "allowed_in": "infrared", "gruneisen_parameter": 1.2, "slope_cm-1_per_GPa": 3.0, "kinetic_energy_and_motion": "Pr 80%, Tl 20%"}, {"frequency_cm-1": 128, "symmetry": "Ag", "allowed_in": "Raman", "gruneisen_parameter": 1.3, "slope_cm-1_per_GPa": 3.4, "kinetic_energy_and_motion": "Pr 92%"}, {"frequency_cm-1": 128, "symmetry": "B3u", "allowed_in": "infrared", "gruneisen_parameter": 1.4, "slope_cm-1_per_GPa": 3.8, "kinetic_energy_and_motion": "Pr 73%, Tl 27%"}, {"frequency_cm-1": 128, "symmetry": "B2g", "allowed_in": "Raman", "gruneisen_parameter": 1.7, "slope_cm-1_per_GPa": 4.5, "kinetic_energy_and_motion": "Pr 78%, Tl 22%"}], "bulk_modulus_GPa": 47, "percent_change_of_axes_for_1_percent_of_volume": {"a": 0.34, "b": 0.41, "c": 0.25}}, "ground_state": {"method": "r²SCAN", "program": "our DFT code", "energy_above_hull_meV_per_atom": 0, "magnetic_order_without_4f_moments": "ferromagnetic"}, "notes_on_the_results": {"notes": ["If it's really a metal, free electrons largely hide the infrared lines.", "A separate calculation of its harmonic spectrum, by frozen waves, found no imaginary mode at its own wavevectors.", "The remaining notes are on the crystal's structure and ground state.", "The crystal's relaxation began in space group P6_3/mmc with 6 atoms in the primitive cell, and didn't keep that symmetry."]}, "run_times": {"this_property": ["Our DFT code, r²SCAN relaxation in a fixed cell, 8 runs (24 atoms, 120 k-points, spin-polarised): from 58 s (1 step) to 3.3 min (5 steps) on 16 vCPUs (AMD EPYC), summing to 17 min.", "Our DFT code, r²SCAN finite-difference Γ-point phonons with their ground state, 3 runs (24 atoms, 120 k-points, spin-polarised): 60 to 64 min each on 16 vCPUs (Intel Xeon), summing to 3.1 h.", "Together these used 54 vCPU-hours."]}}